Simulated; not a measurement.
{"formula": "FeGe(OH)6", "space_group": "P-1", "property": "relaxed structure and ground state", "method": {"name": "optB88-vdW", "program": "VASP 6.6.1", "in_general": "The crystal is relaxed with density functional theory in VASP, a plane-wave PAW code, using optB88-vdW, a nonlocal van der Waals functional, with spin. DFT starts from a learned potential's guess (PET-MAD or PET-OMat) where that lies near the starting structure, and from the starting structure too where the guess goes far. A few collinear magnetic orders are tried wherever a moment survives, and the relaxation keeps the starting symmetry unless such an order lowers it. All this is at 0 K, for perfectly ordered crystals, without zero-point energy, spin–orbit coupling or a Hubbard U. VASP gives the energies, forces and stresses, and our own optimiser moves the atoms and the cell, with the stress corrected for the finite cutoff.", "caveats": ["This functional's exchange is a GGA's, which makes a magnetic insulator's gap far too narrow, or closes it. In our test rev-vdW-DF2 gave NiCl₂ 1.0 eV, where HSE06 gave 4.2.", "The real crystal is in P4₂/n, with its H disordered. This is an ordered model of it."]}, "notes": ["This functional's exchange is a GGA's, which makes a magnetic insulator's gap far too narrow, or closes it. In our test rev-vdW-DF2 gave NiCl₂ 1.0 eV, where HSE06 gave 4.2."], "structure": {"cell": {"a": 7.471, "b": 7.559, "c": 7.584, "alpha": 90.13, "beta": 90.28, "gamma": 90.3}, "sites": [["Fe", "1a", 0, 0, 0], ["Fe", "1e", 0.5, 0.5, 0], ["Fe", "1f", 0.5, 0, 0.5], ["Fe", "1g", 0, 0.5, 0.5], ["Ge", "1b", 0, 0, 0.5], ["Ge", "1c", 0, 0.5, 0], ["Ge", "1d", 0.5, 0, 0], ["Ge", "1h", 0.5, 0.5, 0.5], ["O", "2i", 0.0588, 0.4261, 0.7658], ["O", "2i", 0.074, 0.0753, 0.7316], ["O", "2i", 0.0851, 0.736, 0.9384], ["O", "2i", 0.0877, 0.7649, 0.5533], ["O", "2i", 0.2344, 0.0667, 0.4178], ["O", "2i", 0.2375, 0.434, 0.0767], ["O", "2i", 0.2629, 0.0814, 0.0611], ["O", "2i", 0.265, 0.4216, 0.4286], ["O", "2i", 0.4122, 0.5547, 0.7341], ["O", "2i", 0.4169, 0.9416, 0.7636], ["O", "2i", 0.4285, 0.767, 0.0733], ["O", "2i", 0.4376, 0.7353, 0.4291], ["H", "2i", 0.0662, 0.2933, 0.7583], ["H", "2i", 0.096, 0.7393, 0.8082], ["H", "2i", 0.2006, 0.0355, 0.7415], ["H", "2i", 0.2126, 0.7612, 0.5089], ["H", "2i", 0.2392, 0.0594, 0.2863], ["H", "2i", 0.2409, 0.4385, 0.2091], ["H", "2i", 0.2595, 0.2144, 0.058], ["H", "2i", 0.2607, 0.2897, 0.4361], ["H", "2i", 0.2876, 0.509, 0.7367], ["H", "2i", 0.2999, 0.7572, 0.037], ["H", "2i", 0.4036, 0.811, 0.7599], ["H", "2i", 0.4336, 0.739, 0.2978]], "relaxed_in": "optB88-vdW", "starting_structure": "one from the Crystallography Open Database (Ross et al., American Mineralogist, 1988), to which we added H by geometry", "before_relaxation": {"space_group": "P1", "cell": {"a": 7.488, "b": 7.594, "c": 7.594, "alpha": 90, "beta": 90, "gamma": 90}, "sites": [["Fe", "1a", 0, 0, 0], ["Fe", "1a", 0, 0.5, 0.5], ["Fe", "1a", 0.5, 0, 0.5], ["Fe", "1a", 0.5, 0.5, 0], ["Ge", "1a", 0, 0, 0.5], ["Ge", "1a", 0, 0.5, 0], ["Ge", "1a", 0.5, 0, 0], ["Ge", "1a", 0.5, 0.5, 0.5], ["O", "1a", 0.065, 0.073, 0.268], ["O", "1a", 0.065, 0.427, 0.232], ["O", "1a", 0.083, 0.733, 0.057], ["O", "1a", 0.083, 0.767, 0.443], ["O", "1a", 0.233, 0.063, 0.579], ["O", "1a", 0.233, 0.437, 0.921], ["O", "1a", 0.267, 0.079, 0.937], ["O", "1a", 0.267, 0.421, 0.563], ["O", "1a", 0.417, 0.557, 0.267], ["O", "1a", 0.417, 0.943, 0.233], ["O", "1a", 0.435, 0.732, 0.573], ["O", "1a", 0.435, 0.768, 0.927], ["O", "1a", 0.565, 0.232, 0.073], ["O", "1a", 0.565, 0.268, 0.427], ["O", "1a", 0.583, 0.057, 0.767], ["O", "1a", 0.583, 0.443, 0.733], ["O", "1a", 0.733, 0.579, 0.437], ["O", "1a", 0.733, 0.921, 0.063], ["O", "1a", 0.767, 0.563, 0.079], ["O", "1a", 0.767, 0.937, 0.421], ["O", "1a", 0.917, 0.233, 0.557], ["O", "1a", 0.917, 0.267, 0.943], ["O", "1a", 0.935, 0.573, 0.768], ["O", "1a", 0.935, 0.927, 0.732], ["H", "1a", 0.0227, 0.1965, 0.2717], ["H", "1a", 0.098, 0.7688, 0.3135], ["H", "1a", 0.1963, 0.4359, 0.2196], ["H", "1a", 0.2124, 0.7271, 0.0308], ["H", "1a", 0.216, 0.0491, 0.7075], ["H", "1a", 0.2178, 0.462, 0.7939], ["H", "1a", 0.2824, 0.2997, 0.5176], ["H", "1a", 0.2879, 0.2068, 0.9522], ["H", "1a", 0.2896, 0.9767, 0.2244], ["H", "1a", 0.303, 0.7289, 0.5668], ["H", "1a", 0.4159, 0.6869, 0.2785], ["H", "1a", 0.4747, 0.7769, 0.803], ["H", "1a", 0.5237, 0.2194, 0.1962], ["H", "1a", 0.5886, 0.3134, 0.7201], ["H", "1a", 0.6963, 0.2832, 0.4233], ["H", "1a", 0.7091, 0.021, 0.7825], ["H", "1a", 0.7216, 0.7069, 0.4594], ["H", "1a", 0.726, 0.7974, 0.0222], ["H", "1a", 0.7762, 0.9521, 0.2918], ["H", "1a", 0.7836, 0.5463, 0.2072], ["H", "1a", 0.7914, 0.2798, 0.9815], ["H", "1a", 0.8034, 0.5682, 0.7798], ["H", "1a", 0.9015, 0.2142, 0.6851], ["H", "1a", 0.9726, 0.8023, 0.7243]]}}, "values": {"volume_Å3_per_atom": 7.65, "density_g_per_cm3": 3.58, "formation_energy_eV_per_atom": -1.212, "band_gap_eV": 0.21, "least_direct_gap_eV": 0.21, "magnetic_order": "ferromagnetic", "net_spin_moment_μB_per_formula_unit": 4.0, "largest_atomic_spin_moment_μB": 3.41}, "notes_on_the_results": {"notes": ["Relaxed FeGe(OH)₆: space group P-1, 56 atoms in the primitive cell, 7.65 Å³ per atom, 3.58 g/cm³", "The crystal began in space group P1 with 56 atoms in the primitive cell, and ended within 0.03 Å of this higher symmetry.", "Neighbours: Fe1, Fe2, Fe3 and Fe4 have 6 O at 2.10 to 2.19 Å [FeO₆ octahedron, angles 84 to 96°]. Ge1, Ge2, Ge3 and Ge4 have 6 O at 1.91 to 1.95 Å [GeO₆ octahedron]. O1, O2, O3, O4, O5, O6, O7, O8, O9, O10, O11 and O12 have 1 H at 0.99 to 1.01 Å, 1 Ge at 1.91 to 1.95 Å and 1 Fe at 2.10 to 2.19 Å (Ge–O–Fe 133 to 139°). H1, H5, H6, H7, H8 and H12 have 1 O at 1.00 to 1.01 Å, and face 1 O at 1.66 to 1.73 Å (O–H···O 171 to 176°). H2, H3, H4, H9, H10 and H11 have 1 O at 0.99 to 1.00 Å, and face 1 O at 1.77 to 1.95 Å (O–H···O 171 to 175°). The shortest Fe–Ge distance is 3.74 Å.", "DFT ends in this structure both from the starting structure and from a learned potential's guess.", "Formation energy: −1.212 eV per atom, from ferromagnetic bcc Fe (space group Im-3m), Ge (space group Fd-3m), O₂ molecules and H₂ molecules.", "Magnetism: undecided, since a doubled cell would be over our limit of 80 atoms, and so no order that alternates from cell to cell was tried. The results here are for the lowest order that was found without doubling the cell, which is ferromagnetic, with a net moment of 4.00 μB per formula unit (μ₀M = 0.435 T). There too, the lowest states are too close to rank with confidence. The moments within atomic spheres, whose radii are about 0.4 of each atom's shortest bond and so grow with it, are Fe4 3.41, Fe1 3.36, Fe2 3.39, Fe3 3.40 μB.", "This is the lowest state found from eight collinear starts. On the structure relaxed from parallel spins, rougher runs with fewer k-points give the states these energies in meV per Fe, by the share of pairs that are opposed: parallel, 0; none of Fe3–Fe4 at 5.30 Å, all of Fe1–Fe2 at 5.30 Å and none of Fe2–Fe4 at 5.30 Å, +1.4; all of Fe3–Fe4 at 5.30 Å, all of Fe1–Fe2 at 5.30 Å and none of Fe2–Fe4 at 5.30 Å, +1.7. With each relaxed and with the full k-points, the best other state lies 0.9 meV per Fe higher. The gap depends on the order: in optB88-vdW and on the same k-points, the other state, with a net moment of 2.0 μB per formula unit, has a gap that is 0.12 eV wider. The list leaves out further states, from +1.9 up.", "Band gap (optB88-vdW): 0.21 eV, direct, at Γ. Both edges belong to the minority spin."]}, "run_times": {"this_calculation": ["The learned potential PET-OMat, first guess at the structure, which DFT may not use (56 atoms): 25 s on 4 vCPUs (AMD EPYC).", "VASP, optB88-vdW single point, 12 runs (56 atoms): from 3.4 min (3×3×3 k-mesh, light settings) to 2.1 h (3×3×3 k-mesh, spin-polarised, light settings) on 32 vCPUs, summing to 10 h.", "The learned potential PET-OMat, finite-difference Hessian to precondition DFT's relaxation, 7 runs (56 atoms): 22 to 69 s each on 4 vCPUs, summing to 5.4 min.", "VASP, optB88-vdW relaxation, 8 runs (56 atoms): from 47 min (24 k-points, 9 steps) to 7.0 h (3×3×3 k-mesh, spin-polarised, 10 steps) on 32 vCPUs (AMD EPYC), summing to 33 h.", "VASP, optB88-vdW single point with band energies (56 atoms, 48 k-points, bands at 181 k-points, spin-polarised): 3.5 h on 32 vCPUs (AMD EPYC).", "Together these used 1502 vCPU-hours."]}}